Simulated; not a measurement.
{"step": "H2O* + Br* → HBr* + OH*", "face": "hexagonal MoSi₂(10-11)", "about": "Part of a network of reactions for the thermal atomic layer deposition of MoSi2 on itself. The slab was cut from the crystal at rev-vdW-DF2's lattice (a = 4.612, c = 6.600 Å), and is 6.8 Å thick, with its lowest 45% of atoms held and Si outermost. In rev-vdW-DF2 it had the lowest surface energy, by only 0.7%, of 24 endings of 6 low-index faces that aren't polar, each in its smallest cell, at chemical potentials midway between those of the film's equilibria with its two neighbouring solids. In rev-vdW-DF2's tests of this slab with Cl, CO and an adatom, a finer k-mesh than the energies' moved an energy of adsorption by up to 0.02 eV (1.5%), a wider cell (where the site was the same) by 0.02 eV (1.3%), and more held layers by 0.03 eV (2.0%), where the percentages are of those energies' mean size. The solid MoSi2 of a cycle's reactions is the usual form, against which this one's static energy is +0.028 eV an atom in rev-vdW-DF2. The film is taken to be this form of the crystal, though it may grow in another, or be amorphous.", "method": "Plane-wave PAW DFT in our DFT code. rev-vdW-DF2 made the structures and vibrations, from starts that learned potentials proposed, and r²SCAN+rVV10, optB88-vdW and RPBE are single points on those structures. optB88-vdW is close kin to rev-vdW-DF2, so their agreement shows little, and RPBE has no dispersion, so it binds large fragments too weakly. A star marks what is adsorbed. Each fragment is alone in its cell on a clean face, where a film that grows is crowded and rough. Energies are electronic, with no zero-point energy unless they say so. The slab is Mo18Si42, with its lowest 27 atoms held, in a cell of 1.07 nm² by 22.5 Å, with a dipole correction. Its k-mesh is 2×2 shifted for structures and 3×3 for energies, which are extrapolated from a Gaussian smearing of 0.2 eV. Each energy had a search for lower electronic states. rev-vdW-DF2's also tested for a magnet, and the other methods have spin only where it found one. Wavenumbers are with the slab held still, so by the reduced mass the stretch of a bond to one of its atoms is too low, by up to about half where that atom is much the lighter. Reactants and products are each at their lowest found, and apart, from runs that aren't among those timed here. Atoms count as bonded within 1.22 times the sum of their covalent radii plus 0.1 Å, and hollows of different stacking aren't told apart.", "search": "The learned potential PET-MAD began 18 scans and 40 guesses with the bonds half made, and refined the lowest, which it also tried at 24 other places. Another learned potential climbed from 32 copies of the lowest tops. DFT tried 3 of the lowest paths, and a lower one may exist. Moves between sites and conformers are taken to be faster than the step. One calculator jumped between all these structures, which is the likely cause of any warning on its trajectory's energy.", "known_errors": ["Against 15 barriers of small molecules on Ru, Rh, Ir and NiAl, derived from measurements (three are those of functionals that match molecular beams, one of them RPBE), the mean absolute error was 0.41 eV (46% of the mean size) in rev-vdW-DF2, 0.50 (55%) in r²SCAN+rVV10, 0.35 (39%) in optB88-vdW and 0.16 (18%) in RPBE. On average rev-vdW-DF2 put the 7 from the gas 0.56 eV (77%) too low, the 5 splittings on the surface 0.29 eV (31%) too low and the 3 recombinations 0.28 eV (22%) too high. In rev-vdW-DF2, 29 differences between them of over 0.2 eV (0.87 on average) were 58% off, and 86% had the right sign. So rev-vdW-DF2 missed our pass mark (0.2 eV and 25%, with differences under 50% off and 85% right in sign). RPBE met it. Trends between faces are barely tested. No measured case had a halogen, a precursor or a large ligand, or was on Mo or a silicide.", "A random 162 steps were searched again on PET-MAD alone, about three times as hard and from another seed. In rev-vdW-DF2 its top was over 0.1 eV lower (about 14% of a typical barrier) in 24, and that much higher in 11. Only 10 of the lower ones were converged saddles that lead to the products, and those were at most 0.5 eV lower.", "As a test of the program alone, VASP made r²SCAN+rVV10 single points on the same structures for 1099 steps of smaller fragments without spin. Its barriers differed from our DFT code's by a mean 0.004 eV (0.6% of their mean size), and by at most 0.03."], "outcome": "The top is a saddle that was converged on DFT's forces, with a negative curvature along its mode. DFT relaxations from its two sides gave the structures before and after it. Those could stop at 0.05 eV/Å, so either may be a shelf and no true minimum.", "top_above_the_reactants_eV": {"rev-vdW-DF2": 0.54, "r²SCAN+rVV10": 0.6, "optB88-vdW": 0.49, "RPBE": 0.58, "range": "0.11 eV, 20% of their mean size (0.11 eV without RPBE)"}, "reaction_energy_eV": {"rev-vdW-DF2": 0.42, "r²SCAN+rVV10": 0.49, "optB88-vdW": 0.32, "RPBE": 0.31, "range": "0.18 eV, 47% of their mean size (0.17 eV without RPBE)", "signs": "agree"}, "rates": {"about": "By transition-state theory, at kT/h over the highest in free energy of the top and the two sides, with no tunnelling, diffusion or count of equivalent paths. Where two fragments meet, a constant is per site, and is to be multiplied by both coverages. The adsorbate's atoms vibrate harmonically on a rigid slab, with imaginary modes and those under 50 cm⁻¹ raised to that, which understates the entropy of what is loosely bound.", "°C": [200, 300, 400], "forward": {"rev-vdW-DF2_zero_point_change_to_the_top_eV": -0.13, "rev-vdW-DF2_prefactor_over_the_top_at_300_°C_per_s": "1.5e+12", "log10_rate_constant_per_s": {"rev-vdW-DF2": [7.7, 8.5, 9.0], "r²SCAN+rVV10": [7.1, 8.0, 8.6], "optB88-vdW": [8.3, 9.0, 9.5], "RPBE": [7.4, 8.2, 8.8], "range": [1.2, 1.0, 0.9], "range_without_RPBE": [1.2, 1.0, 0.9]}}, "backward": {"rev-vdW-DF2_zero_point_change_to_the_top_eV": -0.01, "rev-vdW-DF2_prefactor_over_the_top_at_300_°C_per_s": "5.4e+11", "log10_rate_constant_per_s": {"rev-vdW-DF2": [10.5, 10.7, 10.8], "r²SCAN+rVV10": [10.6, 10.8, 10.9], "optB88-vdW": [10.1, 10.4, 10.5], "RPBE": [9.0, 9.5, 9.8], "range": [1.6, 1.3, 1.1], "range_without_RPBE": [0.5, 0.4, 0.4]}}}, "in_rev-vdW-DF2": {"apart": {"H2O*": "O to 1 Si", "Br*": "Br to 1 Mo and 1 Si", "HBr*": "no bond to the slab", "OH*": "O to 1 Mo and 1 Si"}, "along_the_path": {"before": {"eV_against_the_top_on_the_structures_mesh": -0.27, "parting_O1–H2_Å": 1.0, "forming_H2–Br4_Å": 2.18, "bonded": "O to 1 Mo; Br to 1 Si"}, "top": {"eV_against_the_top_on_the_structures_mesh": 0.0, "parting_O1–H2_Å": 1.38, "forming_H2–Br4_Å": 1.59, "bonded": "O to 1 Mo and 1 Si; Br to 1 Si"}, "after": {"eV_against_the_top_on_the_structures_mesh": -0.08, "parting_O1–H2_Å": 1.91, "forming_H2–Br4_Å": 1.45, "bonded": "O to 1 Mo and 1 Si"}}, "at_the_top": {"bonds_to_the_slab_Å": {"O1–Si(s)": [1.87], "O1–Mo(s)": [2.44], "Br4–Si(s)": [2.84]}, "own_bonds_Å": {"O1–H3": 0.98, "H2–Br4": 1.59}, "bader_charge_e": -0.71, "bader_charges_e": {"O1": -1.3, "H2": 0.38, "H3": 0.58, "Br4": -0.38}, "work_function_eV": {"clean": 5.07, "with_it": 4.77}, "d_band_centre_of_the_bonded_atoms_when_clean_eV": -0.1, "largest_move_of_a_slab_atom_Å": 0.68, "wavenumbers_cm-1": "193i 38 73 156 212 352 565 769 818 905 1144 3559", "structure_Å": "O1 0.00 0.00 0.78; H2 0.53 -1.07 1.47; H3 -0.08 0.76 1.39; Br4 0.93 -2.47 2.11; Mo(s) 1.06 0.95 -1.20; Si(s) -1.67 -0.54 0.13; Si(s) 0.35 -3.17 -0.59"}}, "notes_on_the_results": {"doubts": ["Br* moves an atom of the slab by 0.8 Å, so it doesn't simply lie on the face as that was cut."]}, "run_times": ["a search for a fragment's poses with the learned potential PET-MAD (63 atoms): 191 s on 16 vCPUs (AMD EPYC).", "a search for a step's saddles with the learned potential PET-MAD (64 atoms): 1,270 s on 16 vCPUs (Intel Xeon).", "rev-vdW-DF2 search for a saddle and its ends in our DFT code, with the learned potential PET-MAD choosing the steps (64 atoms): 764 s on 16 vCPUs (Intel Xeon).", "rev-vdW-DF2 relaxation of a slab in our DFT code (60 atoms): 35 s on 16 vCPUs (Intel Xeon).", "rev-vdW-DF2 single point on a slab in our DFT code, with a search for lower electronic states, 3 runs (60 to 64 atoms): 17 to 208 s each on 16 vCPUs (AMD EPYC).", "r²SCAN+rVV10 single point on a slab in our DFT code, with a search for lower electronic states, 2 runs (60 to 64 atoms): 61 to 172 s each on 16 vCPUs (AMD EPYC, Intel Xeon).", "optB88-vdW single point on a slab in our DFT code, with a search for lower electronic states, 2 runs (60 to 64 atoms): 30 to 101 s each on 16 vCPUs (AMD EPYC, Intel Xeon).", "RPBE single point on a slab in our DFT code, with a search for lower electronic states, 2 runs (60 to 64 atoms): 34 to 55 s each on 16 vCPUs (Intel Xeon).", "searches for saddles and their ends with a learned potential, and not DFT (64 atoms): 26 s on one shared H100.", "rev-vdW-DF2 force constants of an adsorbate by finite differences in our DFT code (64 atoms): 505 s on 16 vCPUs (Intel Xeon)."]}